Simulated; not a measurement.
{"formula": "TlCoNbS3", "space_group": "P2_1/m", "property": "electric field gradients and quadrupole couplings", "method": {"name": "r²SCAN", "program": "dft", "known_error": "In our tests on 74 crystals, none a known magnet or with a U, 83 quadrupole couplings lay typically 10% from the measured ones, but small ones can be far off, and in four salts with nearly degenerate d orbitals Fe's Mössbauer splittings were mostly 1.6 to 3 times too large."}, "notes": ["The gradients are for atoms at rest. Vzz is the tensor's principal value of largest size. A coupling is the size of eQVzz/h, for the isotope's tabulated quadrupole moment Q (Stone, IAEA, INDC(NDS)-0833, 2021). A site's number counts its element's sites in the structure's order.", "Spin–orbit coupling is left out, which can move the gradients at and beside Tl. In our tests it moved some heavy elements' by next to nothing, and Bi's in Bi₂Se₃ by over half.", "We haven't compared a gradient at Tl with measurement, so the known error doesn't cover it.", "The gradients are those of the magnetic state, whose order, uneven filling of the orbitals or slight distortion can give a site a gradient or an asymmetry that the structure's symmetry forbids. Where it makes a site's atoms differ, the largest is given. An NQR line leaves out the hyperfine field of that order, which would split it.", "The remaining notes are on the crystal's structure and ground state.", "r²SCAN's large moments can open a gap in a chalcogenide or pnictide of Fe, Co or Ni that is really a metal, as FeSe is, though a real gap may also be over twice as wide.", "r²SCAN can choose the wrong magnetic order, or give one to a crystal that really has none.", "r²SCAN puts the magnetic metals Cr, Fe and Co too low in energy beside many of their compounds, so this crystal's energy above the hull may be too high."], "caution": "Some of these results are doubtful; see the notes after them.", "values": {"sites": {"Tl": {"Vzz_1e21_V_per_m2": 8.8, "asymmetry": 0.99}, "Co": {"Vzz_1e21_V_per_m2": 3.8, "asymmetry": 0.72, "isotope": "59Co", "quadrupole_coupling_size_MHz": 38.6, "highest_NQR_line_MHz": 7.8}, "Nb": {"Vzz_1e21_V_per_m2": -5.73, "asymmetry": 0.39, "Vzz_axis": "at 23° to its shortest bond (to S)", "isotope": "93Nb", "quadrupole_coupling_size_MHz": 44.3, "highest_NQR_line_MHz": 7.3}, "S1": {"Vzz_1e21_V_per_m2": 3.44, "asymmetry": 0.2, "isotope": "33S", "quadrupole_coupling_size_MHz": 5.77, "highest_NQR_line_MHz": 2.91}, "S2": {"Vzz_1e21_V_per_m2": -1.23, "asymmetry": 0.18, "isotope": "33S", "quadrupole_coupling_size_MHz": 2.07, "highest_NQR_line_MHz": 1.04}, "S3": {"Vzz_1e21_V_per_m2": -4.13, "asymmetry": 0.17, "isotope": "33S", "quadrupole_coupling_size_MHz": 6.93, "highest_NQR_line_MHz": 3.48}}}, "structure": {"cell": {"a": 8.001, "b": 3.51, "c": 9.89, "beta": 116.21}, "sites": [["Tl", "2e", 0.2977, 0.25, 0.2915], ["Co", "2e", 0.0812, 0.25, 0.6067], ["Nb", "2e", 0.707, 0.25, 0.1758], ["S", "2e", 0.083, 0.25, 0.8339], ["S", "2e", 0.5504, 0.25, 0.8821], ["S", "2e", 0.7685, 0.25, 0.4374]], "relaxed_in": "r²SCAN", "starting_structure": "a calculated one from the Alexandria database"}, "ground_state": {"method": "r²SCAN", "program": "dft", "energy_above_hull_meV_per_atom": 34, "magnetic_order": "antiferromagnetic", "kind_of_order_is_decided_in_this_method": false}, "notes_on_the_results": {"notes": ["By Löwdin's projections, Nb's d orbitals hold 4.02 electrons, and dxy + dx²−y² − (dxz + dyz)/2 − dz² is −0.24, with z along the axis of Vzz. These counts move charge from anions to cations, so they compare only between sites with like neighbours, and to about 0.03 electron. A positive imbalance makes Vzz more positive, but uneven p orbitals, which aren't counted, often outweigh it.", "Where the asymmetry is near 1, Vzz's sign and axis say little.", "The remaining notes are on the crystal's structure and ground state.", "The crystal's relaxation moved far from the starting structure.", "The magnetic order is undecided, since the lowest states are too close to rank with confidence."]}, "run_times": {"this_property": ["r²SCAN single point with electric field gradients, 2 runs (24 atoms, spin-polarised): 2.9 min (180 k-points) and 5.4 min (420 k-points) on 16 vCPUs (Intel Xeon).", "r²SCAN single point (24 atoms, 192 k-points, spin-polarised): 5.0 min on 16 vCPUs (Intel Xeon).", "Together these used 3.6 vCPU-hours."]}}